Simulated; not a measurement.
{"formula": "RbPbMn2I8", "space_group": "P-3", "property": "electric field gradients and quadrupole couplings", "method": {"name": "r²SCAN+U+rVV10 (U = 1.7 eV on Mn)", "program": "dft", "known_error": "In our tests on 74 crystals, none a known magnet or with a U, 83 quadrupole couplings lay typically 10% from the measured ones, but small ones can be far off, and in four salts with nearly degenerate d orbitals Fe's Mössbauer splittings were mostly 1.6 to 3 times too large."}, "notes": ["The gradients are for atoms at rest. Vzz is the tensor's principal value of largest size. A coupling is the size of eQVzz/h, for the isotope's tabulated quadrupole moment Q (Stone, IAEA, INDC(NDS)-0833, 2021). A site's number counts its element's sites in the structure's order.", "Spin–orbit coupling is left out, which can move the gradients at and beside Pb and I. In our tests it moved some heavy elements' by next to nothing, and Bi's in Bi₂Se₃ by over half.", "We haven't compared a gradient at Pb with measurement, so the known error doesn't cover it.", "The gradients are those of the magnetic state, whose order, uneven filling of the orbitals or slight distortion can give a site a gradient or an asymmetry that the structure's symmetry forbids. Where it makes a site's atoms differ, the largest is given. An NQR line leaves out the hyperfine field of that order, which would split it.", "The remaining notes are on the crystal's structure and ground state.", "r²SCAN+U+rVV10 can choose the wrong magnetic order, or give one to a crystal that really has none."], "caution": "Some of these results are doubtful; see the notes after them.", "values": {"sites": {"Rb": {"Vzz_1e21_V_per_m2": 0.01}, "Pb": {"Vzz_1e21_V_per_m2": -1.59, "asymmetry": 0.0}, "Mn": {"Vzz_1e21_V_per_m2": -0.41, "asymmetry": 0.0, "isotope": "55Mn", "quadrupole_coupling_size_MHz": 3.3, "highest_NQR_line_MHz": 0.99}, "I1": {"Vzz_1e21_V_per_m2": 19.1, "asymmetry": 0.0, "Vzz_axis": "along c (towards a neighbouring Mn)", "isotope": "127I", "quadrupole_coupling_size_MHz": 317, "highest_NQR_line_MHz": 95.1}, "I2": {"Vzz_1e21_V_per_m2": -26.6, "asymmetry": 0.97, "isotope": "127I", "quadrupole_coupling_size_MHz": 443, "highest_NQR_line_MHz": 118}}}, "structure": {"cell": {"a": 7.427, "c": 10.471}, "sites": [["Rb", "1a", 0, 0, 0], ["Pb", "1b", 0, 0, 0.5], ["Mn", "2d", "1/3", "2/3", 0.2482], ["I", "2d", "1/3", "2/3", -0.0061], ["I", "6g", 0.0238, 0.3466, 0.6827]], "relaxed_in": "r²SCAN+U+rVV10 (U = 1.7 eV on Mn)", "starting_structure": "a calculated one from the Alexandria database"}, "ground_state": {"method": "r²SCAN+U+rVV10", "program": "dft", "energy_above_hull_meV_per_atom": 106, "magnetic_order": "ferromagnetic"}, "notes_on_the_results": {"notes": ["By Löwdin's projections, I1's p orbital along the axis of Vzz holds 1.74 electrons, and the two across it 1.88 each on average; I2's p orbital along the axis of Vzz holds 1.94 electrons, and the two across it 1.73 each on average. These counts move charge from anions to cations, so they compare only between sites with like neighbours, and to about 0.03 electron. In our tests such counts followed large changes of a gradient, but not always those of about 10%.", "At Rb, Pb and Mn, a coarser mesh of k-points may change the gradient by up to a quarter, or by 0.04 × 10²¹ V/m² where it is small.", "At Rb the asymmetry comes out as 0.00, and 87Rb's coupling and highest NQR line as 0.018 and 0.009 MHz. Only Vzz is given as a value, and it shows only that the gradient is near zero, since in a metal so small a one may be mostly the k-mesh's noise.", "Where the asymmetry is near 1, Vzz's sign and axis say little.", "The remaining notes are on the crystal's structure and ground state.", "The electrons with a U may settle in several states, and this is the lowest that a search found in this cell.", "The crystal comes out as a metal with its U, which suits insulators: a U favours moments, and an order of charges or orbitals that would open a gap can be missed."]}, "run_times": {"this_property": ["r²SCAN+U+rVV10 single point with electric field gradients, 2 runs (12 atoms, spin-polarised): 72 s (192 k-points) and 1.7 min (375 k-points) on 16 vCPUs (Intel Xeon).", "r²SCAN+U+rVV10 single point (12 atoms, 192 k-points, spin-polarised): 2.2 min on 16 vCPUs (Intel Xeon).", "Together these used 81 vCPU-minutes."]}}